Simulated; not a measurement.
{"formula": "TiVCAs", "space_group": "P6_3mc", "property": "plasma frequency and Fermi velocity", "method": {"name": "r²SCAN", "program": "The DFT code and BoltzTraP2 26.3.1", "known_error": "In our tests on 28 metals, its plasma frequencies missed the measured ones by 13% in the median and were mostly too high, most of all in the magnets Fe and FeSn, at 1.7 and 2.6 times the measured."}, "notes": ["BoltzTraP2 interpolated the bands from 192 irreducible k-points. The sums over the Fermi surface are at 300 K, without spin–orbit coupling. The plasma frequency is Drude's, unscreened. All electrons are taken to have one mean free path λ, which isn't calculated. Correlations that make electrons heavier are left out."], "values": {"plasma_frequency_eV": 2.42, "rms_fermi_velocity_1e5_m_per_s": 3.73, "resistivity_times_mean_free_path_1e-16_ohm_m2": 33.9, "lowest_plasma_frequency_eV": 2.32, "highest_plasma_frequency_eV": 2.61, "resistivity_times_mean_free_path_along_best_axis_1e-16_ohm_m2": 33.9, "resistivity_times_mean_free_path_along_worst_axis_1e-16_ohm_m2": 33.9}, "structure": {"cell": {"a": 3.156, "c": 11.558}, "sites": [["Ti", "2b", "1/3", "2/3", 0], ["V", "2b", "1/3", "2/3", 0.3134], ["C", "2a", 0, 0, 0.4031], ["As", "2b", "1/3", "2/3", 0.6642]], "relaxed_in": "r²SCAN", "starting_structure": "a calculated one from the Open Quantum Materials Database"}, "ground_state": {"method": "r²SCAN", "program": "dft", "energy_above_hull_meV_per_atom": 0, "magnetic_order": "none"}, "notes_on_the_results": {"notes": ["The plasma frequency is 2.32 eV in the ab plane and 2.61 along c, with a root mean square of 2.42. On their own k-mesh, these sums have 0.20 states per eV and atom at the Fermi level."]}, "run_times": {"this_property": ["r²SCAN single point with band energies, 2 runs (8 atoms, 588 k-points): 17 s (bands at 81 k-points) and 32 s (bands at 192 k-points) on 4 vCPUs (AMD EPYC).", "r²SCAN single point with band energies (8 atoms, 588 k-points, bands at 320 k-points): 23 s on 16 vCPUs (AMD EPYC).", "BoltzTraP2, band interpolation and Boltzmann transport, 2 runs (8 atoms): 4 s (8 bands, 81 irreducible k-points) and 4 s (9 bands, 192 irreducible k-points) on 4 vCPUs (Intel Xeon).", "Together these used 9.9 vCPU-minutes."]}}